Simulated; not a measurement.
{"series": "A molecule breaks one of a surface atom's bonds (the proton's relay: none; the surface: Ge(111), with one H on each top Ge atom; the site: 1; the bond: to *Ge (a back bond); the atom's end groups: H₂(OH); the atom's bonds to the solid: 1; the added atom: Si)", "what_changes": "the etchant", "about": "These values are gathered from the members' own records, and the series may have further members that aren't given here. A pair of members is compared in the methods that have both. The methods disagree on it if two put it in opposite orders, each by more than any stated margin, and it's otherwise too close to tell if one is within that margin. Signs are counted likewise. A percentage is null where the mean size is within the margin. Agreement between methods doesn't show that they're right.", "quantities": [{"quantity": "the barrier from the lowest earlier minimum on the surface to the saddle, in eV", "methods_and_checks": ["Plane-wave PAW DFT on slabs in VASP 6.6.1, with no zero-point terms. A learned potential proposed the structures, r²SCAN+rVV10 converged them, and any other method is a single point on those. Where 17 saddles from the same search were set against experiments, mostly for small molecules on silicon and metals, r²SCAN+rVV10's energy from the gas was off by 0.38 eV on average (70% of their mean size), and too low in 16. Against seven measured activation energies of eliminations from silanes, halodisilanes and germanes in the gas, r²SCAN+rVV10 with zero-point terms was off by 0.18 eV on average (8%), and missed our mark on the changes between like reactions (0.28 eV off, or about 100% of their mean size). On those molecules ωB97M-V (7%) and CCSD(T) (5%) met our marks. The highest step of one atom's removal didn't predict the measured activation energies of eight whole etches of Si and SiO₂, and missed our mark. Three of those, all by halogens or their atoms, had a stage for which no path to a stable product was found, and the other five were off by 0.8 eV on average (about 80%). These checks, and any counts of repeated searches, are from calculations in our DFT code, another code. The quickest 26 of 28 steps that were searched afresh in both codes had the same sort of outcome, though in one a search found only a part of the path. Their r²SCAN+rVV10 barriers and other energies differed by a mean 0.018 eV (under 2%), and by at most 0.05 eV but for two reaction energies (0.13 and 0.28 eV), whose searches probably found different products. The other 2 weren't compared. RPBE has no dispersion term, so can put a state that dispersion binds, as it does a large adsorbed molecule, far too high. The methods' agreement is therefore also counted without it. A value “on a cluster” is a hybrid's on the slab, corrected to the named method on a cluster that is cut from it, and so isn't independent of that hybrid's."], "members": [{"member": "HCl", "r²SCAN+rVV10": 1.28, "CCSD(T) on a cluster": 1.62, "HSE06-D3(BJ)": 1.4, "rev-vdW-DF2": 1.22, "RPBE": 1.49, "ωB97M-V on a cluster": 1.53}, {"member": "HF", "r²SCAN+rVV10": 1.48, "CCSD(T) on a cluster": 1.8, "HSE06-D3(BJ)": 1.65, "rev-vdW-DF2": 1.45, "RPBE": 1.57, "ωB97M-V on a cluster": 1.68}, {"member": "H₂O", "r²SCAN+rVV10": 1.16, "CCSD(T) on a cluster": 1.32, "HSE06-D3(BJ)": 1.24, "rev-vdW-DF2": 1.09, "RPBE": 1.22, "ωB97M-V on a cluster": 1.24}], "agreement": {"margin": 0.03, "all methods but CCSD(T) on a cluster and RPBE and ωB97M-V on a cluster": {"on_each_member's_sign": {"agree": 3, "disagree": 0}, "on_each_pair's_order": {"agree": 3, "disagree": 0}}, "all methods": {"on_each_member's_sign": {"agree": 3, "disagree": 0}, "on_each_pair's_order": {"agree": 3, "disagree": 0}}, "HSE06-D3(BJ) against r²SCAN+rVV10": {"on_each_member's_sign": {"agree": 3, "disagree": 0}, "on_each_pair's_order": {"agree": 3, "disagree": 0}, "mean_difference": 0.123, "mean_absolute_difference_as_percent_of_the_mean_size": 9.4, "mean_absolute_difference_in_changes_between_members_as_percent_of_their_mean_size": 28.1}, "rev-vdW-DF2 against r²SCAN+rVV10": {"on_each_member's_sign": {"agree": 3, "disagree": 0}, "on_each_pair's_order": {"agree": 3, "disagree": 0}, "mean_difference": -0.0533, "mean_absolute_difference_as_percent_of_the_mean_size": 4.1, "mean_absolute_difference_in_changes_between_members_as_percent_of_their_mean_size": 12.5}, "CCSD(T) on a cluster against r²SCAN+rVV10": {"on_each_member's_sign": {"agree": 3, "disagree": 0}, "on_each_pair's_order": {"agree": 3, "disagree": 0}, "mean_difference": 0.273, "mean_absolute_difference_as_percent_of_the_mean_size": 20.9, "mean_absolute_difference_in_changes_between_members_as_percent_of_their_mean_size": 56.2}, "RPBE against r²SCAN+rVV10": {"on_each_member's_sign": {"agree": 3, "disagree": 0}, "on_each_pair's_order": {"agree": 3, "disagree": 0}, "mean_difference": 0.12, "mean_absolute_difference_as_percent_of_the_mean_size": 9.2, "mean_absolute_difference_in_changes_between_members_as_percent_of_their_mean_size": 46.9}, "ωB97M-V on a cluster against r²SCAN+rVV10": {"on_each_member's_sign": {"agree": 3, "disagree": 0}, "on_each_pair's_order": {"agree": 3, "disagree": 0}, "mean_difference": 0.177, "mean_absolute_difference_as_percent_of_the_mean_size": 13.5, "mean_absolute_difference_in_changes_between_members_as_percent_of_their_mean_size": 53.1}}}, {"quantity": "the largest rise on the whole way from the reactants to the products, any desorption included, in eV", "methods_and_checks": ["Plane-wave PAW DFT on slabs in VASP 6.6.1, with no zero-point terms. A learned potential proposed the structures, r²SCAN+rVV10 converged them, and any other method is a single point on those. Where 17 saddles from the same search were set against experiments, mostly for small molecules on silicon and metals, r²SCAN+rVV10's energy from the gas was off by 0.38 eV on average (70% of their mean size), and too low in 16. Against seven measured activation energies of eliminations from silanes, halodisilanes and germanes in the gas, r²SCAN+rVV10 with zero-point terms was off by 0.18 eV on average (8%), and missed our mark on the changes between like reactions (0.28 eV off, or about 100% of their mean size). On those molecules ωB97M-V (7%) and CCSD(T) (5%) met our marks. The highest step of one atom's removal didn't predict the measured activation energies of eight whole etches of Si and SiO₂, and missed our mark. Three of those, all by halogens or their atoms, had a stage for which no path to a stable product was found, and the other five were off by 0.8 eV on average (about 80%). These checks, and any counts of repeated searches, are from calculations in our DFT code, another code. The quickest 26 of 28 steps that were searched afresh in both codes had the same sort of outcome, though in one a search found only a part of the path. Their r²SCAN+rVV10 barriers and other energies differed by a mean 0.018 eV (under 2%), and by at most 0.05 eV but for two reaction energies (0.13 and 0.28 eV), whose searches probably found different products. The other 2 weren't compared. RPBE has no dispersion term, so can put a state that dispersion binds, as it does a large adsorbed molecule, far too high. The methods' agreement is therefore also counted without it. A value “on a cluster” is a hybrid's on the slab, corrected to the named method on a cluster that is cut from it, and so isn't independent of that hybrid's."], "members": [{"member": "HCl", "r²SCAN+rVV10": 1.28, "CCSD(T) on a cluster": 1.62, "HSE06-D3(BJ)": 1.4, "rev-vdW-DF2": 1.22, "RPBE": 1.49, "ωB97M-V on a cluster": 1.53}, {"member": "HF", "r²SCAN+rVV10": 1.48, "CCSD(T) on a cluster": 1.8, "HSE06-D3(BJ)": 1.65, "rev-vdW-DF2": 1.45, "RPBE": 1.57, "ωB97M-V on a cluster": 1.68}, {"member": "H₂O", "r²SCAN+rVV10": 1.16, "CCSD(T) on a cluster": 1.32, "HSE06-D3(BJ)": 1.24, "rev-vdW-DF2": 1.09, "RPBE": 1.22, "ωB97M-V on a cluster": 1.24}], "agreement": {"margin": 0.03, "all methods but CCSD(T) on a cluster and RPBE and ωB97M-V on a cluster": {"on_each_member's_sign": {"agree": 3, "disagree": 0}, "on_each_pair's_order": {"agree": 3, "disagree": 0}}, "all methods": {"on_each_member's_sign": {"agree": 3, "disagree": 0}, "on_each_pair's_order": {"agree": 3, "disagree": 0}}, "HSE06-D3(BJ) against r²SCAN+rVV10": {"on_each_member's_sign": {"agree": 3, "disagree": 0}, "on_each_pair's_order": {"agree": 3, "disagree": 0}, "mean_difference": 0.123, "mean_absolute_difference_as_percent_of_the_mean_size": 9.4, "mean_absolute_difference_in_changes_between_members_as_percent_of_their_mean_size": 28.1}, "rev-vdW-DF2 against r²SCAN+rVV10": {"on_each_member's_sign": {"agree": 3, "disagree": 0}, "on_each_pair's_order": {"agree": 3, "disagree": 0}, "mean_difference": -0.0533, "mean_absolute_difference_as_percent_of_the_mean_size": 4.1, "mean_absolute_difference_in_changes_between_members_as_percent_of_their_mean_size": 12.5}, "CCSD(T) on a cluster against r²SCAN+rVV10": {"on_each_member's_sign": {"agree": 3, "disagree": 0}, "on_each_pair's_order": {"agree": 3, "disagree": 0}, "mean_difference": 0.273, "mean_absolute_difference_as_percent_of_the_mean_size": 20.9, "mean_absolute_difference_in_changes_between_members_as_percent_of_their_mean_size": 56.2}, "RPBE against r²SCAN+rVV10": {"on_each_member's_sign": {"agree": 3, "disagree": 0}, "on_each_pair's_order": {"agree": 3, "disagree": 0}, "mean_difference": 0.12, "mean_absolute_difference_as_percent_of_the_mean_size": 9.2, "mean_absolute_difference_in_changes_between_members_as_percent_of_their_mean_size": 46.9}, "ωB97M-V on a cluster against r²SCAN+rVV10": {"on_each_member's_sign": {"agree": 3, "disagree": 0}, "on_each_pair's_order": {"agree": 3, "disagree": 0}, "mean_difference": 0.177, "mean_absolute_difference_as_percent_of_the_mean_size": 13.5, "mean_absolute_difference_in_changes_between_members_as_percent_of_their_mean_size": 53.1}}}, {"quantity": "the saddle's energy from the gas, in eV", "methods_and_checks": ["Plane-wave PAW DFT on slabs in VASP 6.6.1, with no zero-point terms. A learned potential proposed the structures, r²SCAN+rVV10 converged them, and any other method is a single point on those. Where 17 saddles from the same search were set against experiments, mostly for small molecules on silicon and metals, r²SCAN+rVV10's energy from the gas was off by 0.38 eV on average (70% of their mean size), and too low in 16. Against seven measured activation energies of eliminations from silanes, halodisilanes and germanes in the gas, r²SCAN+rVV10 with zero-point terms was off by 0.18 eV on average (8%), and missed our mark on the changes between like reactions (0.28 eV off, or about 100% of their mean size). On those molecules ωB97M-V (7%) and CCSD(T) (5%) met our marks. The highest step of one atom's removal didn't predict the measured activation energies of eight whole etches of Si and SiO₂, and missed our mark. Three of those, all by halogens or their atoms, had a stage for which no path to a stable product was found, and the other five were off by 0.8 eV on average (about 80%). These checks, and any counts of repeated searches, are from calculations in our DFT code, another code. The quickest 26 of 28 steps that were searched afresh in both codes had the same sort of outcome, though in one a search found only a part of the path. Their r²SCAN+rVV10 barriers and other energies differed by a mean 0.018 eV (under 2%), and by at most 0.05 eV but for two reaction energies (0.13 and 0.28 eV), whose searches probably found different products. The other 2 weren't compared. RPBE has no dispersion term, so can put a state that dispersion binds, as it does a large adsorbed molecule, far too high. The methods' agreement is therefore also counted without it. A value “on a cluster” is a hybrid's on the slab, corrected to the named method on a cluster that is cut from it, and so isn't independent of that hybrid's."], "members": [{"member": "HCl", "r²SCAN+rVV10": 0.97, "CCSD(T) on a cluster": 1.33, "HSE06-D3(BJ)": 1.06, "rev-vdW-DF2": 0.91, "RPBE": 1.46, "ωB97M-V on a cluster": 1.23}, {"member": "HF", "r²SCAN+rVV10": 1.06, "CCSD(T) on a cluster": 1.44, "HSE06-D3(BJ)": 1.25, "rev-vdW-DF2": 1.06, "RPBE": 1.38, "ωB97M-V on a cluster": 1.3}, {"member": "H₂O", "r²SCAN+rVV10": 0.76, "CCSD(T) on a cluster": 0.98, "HSE06-D3(BJ)": 0.87, "rev-vdW-DF2": 0.72, "RPBE": 1.06, "ωB97M-V on a cluster": 0.89}], "agreement": {"margin": 0.03, "all methods but CCSD(T) on a cluster and RPBE and ωB97M-V on a cluster": {"on_each_member's_sign": {"agree": 3, "disagree": 0}, "on_each_pair's_order": {"agree": 3, "disagree": 0}}, "all methods": {"on_each_member's_sign": {"agree": 3, "disagree": 0}, "on_each_pair's_order": {"agree": 2, "disagree": 1}}, "HSE06-D3(BJ) against r²SCAN+rVV10": {"on_each_member's_sign": {"agree": 3, "disagree": 0}, "on_each_pair's_order": {"agree": 3, "disagree": 0}, "mean_difference": 0.13, "mean_absolute_difference_as_percent_of_the_mean_size": 14.0, "mean_absolute_difference_in_changes_between_members_as_percent_of_their_mean_size": 33.3}, "rev-vdW-DF2 against r²SCAN+rVV10": {"on_each_member's_sign": {"agree": 3, "disagree": 0}, "on_each_pair's_order": {"agree": 3, "disagree": 0}, "mean_difference": -0.0333, "mean_absolute_difference_as_percent_of_the_mean_size": 3.6, "mean_absolute_difference_in_changes_between_members_as_percent_of_their_mean_size": 20.0}, "CCSD(T) on a cluster against r²SCAN+rVV10": {"on_each_member's_sign": {"agree": 3, "disagree": 0}, "on_each_pair's_order": {"agree": 3, "disagree": 0}, "mean_difference": 0.32, "mean_absolute_difference_as_percent_of_the_mean_size": 34.4, "mean_absolute_difference_in_changes_between_members_as_percent_of_their_mean_size": 53.3}, "RPBE against r²SCAN+rVV10": {"on_each_member's_sign": {"agree": 3, "disagree": 0}, "on_each_pair's_order": {"agree": 2, "disagree": 1}, "mean_difference": 0.37, "mean_absolute_difference_as_percent_of_the_mean_size": 39.8, "mean_absolute_difference_in_changes_between_members_as_percent_of_their_mean_size": 63.3}, "ωB97M-V on a cluster against r²SCAN+rVV10": {"on_each_member's_sign": {"agree": 3, "disagree": 0}, "on_each_pair's_order": {"agree": 3, "disagree": 0}, "mean_difference": 0.21, "mean_absolute_difference_as_percent_of_the_mean_size": 22.6, "mean_absolute_difference_in_changes_between_members_as_percent_of_their_mean_size": 43.3}}}, {"quantity": "the adsorption energy, in eV", "methods_and_checks": ["Plane-wave PAW DFT on slabs in VASP 6.6.1, with no zero-point terms. A learned potential proposed the structures, r²SCAN+rVV10 converged them, and any other method is a single point on those. Where 17 saddles from the same search were set against experiments, mostly for small molecules on silicon and metals, r²SCAN+rVV10's energy from the gas was off by 0.38 eV on average (70% of their mean size), and too low in 16. Against seven measured activation energies of eliminations from silanes, halodisilanes and germanes in the gas, r²SCAN+rVV10 with zero-point terms was off by 0.18 eV on average (8%), and missed our mark on the changes between like reactions (0.28 eV off, or about 100% of their mean size). On those molecules ωB97M-V (7%) and CCSD(T) (5%) met our marks. The highest step of one atom's removal didn't predict the measured activation energies of eight whole etches of Si and SiO₂, and missed our mark. Three of those, all by halogens or their atoms, had a stage for which no path to a stable product was found, and the other five were off by 0.8 eV on average (about 80%). These checks, and any counts of repeated searches, are from calculations in our DFT code, another code. The quickest 26 of 28 steps that were searched afresh in both codes had the same sort of outcome, though in one a search found only a part of the path. Their r²SCAN+rVV10 barriers and other energies differed by a mean 0.018 eV (under 2%), and by at most 0.05 eV but for two reaction energies (0.13 and 0.28 eV), whose searches probably found different products. The other 2 weren't compared. RPBE has no dispersion term, so can put a state that dispersion binds, as it does a large adsorbed molecule, far too high. The methods' agreement is therefore also counted without it. A value “on a cluster” is a hybrid's on the slab, corrected to the named method on a cluster that is cut from it, and so isn't independent of that hybrid's."], "members": [{"member": "HCl", "r²SCAN+rVV10": -0.31, "CCSD(T) on a cluster": -0.28, "HSE06-D3(BJ)": -0.34, "rev-vdW-DF2": -0.3, "RPBE": -0.03, "ωB97M-V on a cluster": -0.29}, {"member": "HF", "r²SCAN+rVV10": -0.43, "CCSD(T) on a cluster": -0.36, "HSE06-D3(BJ)": -0.4, "rev-vdW-DF2": -0.4, "RPBE": -0.19, "ωB97M-V on a cluster": -0.38}, {"member": "H₂O", "r²SCAN+rVV10": -0.39, "CCSD(T) on a cluster": -0.33, "HSE06-D3(BJ)": -0.37, "rev-vdW-DF2": -0.37, "RPBE": -0.15, "ωB97M-V on a cluster": -0.35}], "agreement": {"margin": 0.03, "all methods but CCSD(T) on a cluster and RPBE and ωB97M-V on a cluster": {"on_each_member's_sign": {"agree": 3, "disagree": 0}, "on_each_pair's_order": {"agree": 1, "disagree": 0, "too_close_to_tell": 2}}, "all methods": {"on_each_member's_sign": {"agree": 2, "disagree": 0, "too_close_to_tell": 1}, "on_each_pair's_order": {"agree": 1, "disagree": 0, "too_close_to_tell": 2}}, "HSE06-D3(BJ) against r²SCAN+rVV10": {"on_each_member's_sign": {"agree": 3, "disagree": 0}, "on_each_pair's_order": {"agree": 1, "disagree": 0, "too_close_to_tell": 2}, "mean_difference": 0.00667, "mean_absolute_difference_as_percent_of_the_mean_size": 7.1, "mean_absolute_difference_in_changes_between_members_as_percent_of_their_mean_size": 50.0}, "rev-vdW-DF2 against r²SCAN+rVV10": {"on_each_member's_sign": {"agree": 3, "disagree": 0}, "on_each_pair's_order": {"agree": 2, "disagree": 0, "too_close_to_tell": 1}, "mean_difference": 0.02, "mean_absolute_difference_as_percent_of_the_mean_size": 5.3, "mean_absolute_difference_in_changes_between_members_as_percent_of_their_mean_size": 16.7}, "CCSD(T) on a cluster against r²SCAN+rVV10": {"on_each_member's_sign": {"agree": 3, "disagree": 0}, "on_each_pair's_order": {"agree": 2, "disagree": 0, "too_close_to_tell": 1}, "mean_difference": 0.0533, "mean_absolute_difference_as_percent_of_the_mean_size": 14.2, "mean_absolute_difference_in_changes_between_members_as_percent_of_their_mean_size": 33.3}, "RPBE against r²SCAN+rVV10": {"on_each_member's_sign": {"agree": 2, "disagree": 0, "too_close_to_tell": 1}, "on_each_pair's_order": {"agree": 3, "disagree": 0}, "mean_difference": 0.253, "mean_absolute_difference_as_percent_of_the_mean_size": 67.3, "mean_absolute_difference_in_changes_between_members_as_percent_of_their_mean_size": 33.3}, "ωB97M-V on a cluster against r²SCAN+rVV10": {"on_each_member's_sign": {"agree": 3, "disagree": 0}, "on_each_pair's_order": {"agree": 2, "disagree": 0, "too_close_to_tell": 1}, "mean_difference": 0.0367, "mean_absolute_difference_as_percent_of_the_mean_size": 9.7, "mean_absolute_difference_in_changes_between_members_as_percent_of_their_mean_size": 25.0}}}, {"quantity": "the reaction energy, in eV", "methods_and_checks": ["Plane-wave PAW DFT on slabs in VASP 6.6.1, with no zero-point terms. A learned potential proposed the structures, r²SCAN+rVV10 converged them, and any other method is a single point on those. Where 17 saddles from the same search were set against experiments, mostly for small molecules on silicon and metals, r²SCAN+rVV10's energy from the gas was off by 0.38 eV on average (70% of their mean size), and too low in 16. Against seven measured activation energies of eliminations from silanes, halodisilanes and germanes in the gas, r²SCAN+rVV10 with zero-point terms was off by 0.18 eV on average (8%), and missed our mark on the changes between like reactions (0.28 eV off, or about 100% of their mean size). On those molecules ωB97M-V (7%) and CCSD(T) (5%) met our marks. The highest step of one atom's removal didn't predict the measured activation energies of eight whole etches of Si and SiO₂, and missed our mark. Three of those, all by halogens or their atoms, had a stage for which no path to a stable product was found, and the other five were off by 0.8 eV on average (about 80%). These checks, and any counts of repeated searches, are from calculations in our DFT code, another code. The quickest 26 of 28 steps that were searched afresh in both codes had the same sort of outcome, though in one a search found only a part of the path. Their r²SCAN+rVV10 barriers and other energies differed by a mean 0.018 eV (under 2%), and by at most 0.05 eV but for two reaction energies (0.13 and 0.28 eV), whose searches probably found different products. The other 2 weren't compared. RPBE has no dispersion term, so can put a state that dispersion binds, as it does a large adsorbed molecule, far too high. The methods' agreement is therefore also counted without it. A value “on a cluster” is a hybrid's on the slab, corrected to the named method on a cluster that is cut from it, and so isn't independent of that hybrid's."], "members": [{"member": "HCl", "r²SCAN+rVV10": -0.66, "CCSD(T) on a cluster": -0.57, "HSE06-D3(BJ)": -0.48, "rev-vdW-DF2": -0.56, "RPBE": -0.84, "ωB97M-V on a cluster": -0.62}, {"member": "HF", "r²SCAN+rVV10": -1.13, "CCSD(T) on a cluster": -1.09, "HSE06-D3(BJ)": -0.88, "rev-vdW-DF2": -1.0, "RPBE": -1.25, "ωB97M-V on a cluster": -1.1}, {"member": "H₂O", "r²SCAN+rVV10": -0.66, "CCSD(T) on a cluster": -0.62, "HSE06-D3(BJ)": -0.44, "rev-vdW-DF2": -0.55, "RPBE": -0.77, "ωB97M-V on a cluster": -0.64}], "agreement": {"margin": 0.03, "all methods but CCSD(T) on a cluster and RPBE and ωB97M-V on a cluster": {"on_each_member's_sign": {"agree": 3, "disagree": 0}, "on_each_pair's_order": {"agree": 2, "disagree": 0, "too_close_to_tell": 1}}, "all methods": {"on_each_member's_sign": {"agree": 3, "disagree": 0}, "on_each_pair's_order": {"agree": 2, "disagree": 1}}, "HSE06-D3(BJ) against r²SCAN+rVV10": {"on_each_member's_sign": {"agree": 3, "disagree": 0}, "on_each_pair's_order": {"agree": 2, "disagree": 0, "too_close_to_tell": 1}, "mean_difference": 0.217, "mean_absolute_difference_as_percent_of_the_mean_size": 26.5, "mean_absolute_difference_in_changes_between_members_as_percent_of_their_mean_size": 14.9}, "rev-vdW-DF2 against r²SCAN+rVV10": {"on_each_member's_sign": {"agree": 3, "disagree": 0}, "on_each_pair's_order": {"agree": 2, "disagree": 0, "too_close_to_tell": 1}, "mean_difference": 0.113, "mean_absolute_difference_as_percent_of_the_mean_size": 13.9, "mean_absolute_difference_in_changes_between_members_as_percent_of_their_mean_size": 6.4}, "CCSD(T) on a cluster against r²SCAN+rVV10": {"on_each_member's_sign": {"agree": 3, "disagree": 0}, "on_each_pair's_order": {"agree": 2, "disagree": 0, "too_close_to_tell": 1}, "mean_difference": 0.0567, "mean_absolute_difference_as_percent_of_the_mean_size": 6.9, "mean_absolute_difference_in_changes_between_members_as_percent_of_their_mean_size": 10.6}, "RPBE against r²SCAN+rVV10": {"on_each_member's_sign": {"agree": 3, "disagree": 0}, "on_each_pair's_order": {"agree": 2, "disagree": 0, "too_close_to_tell": 1}, "mean_difference": -0.137, "mean_absolute_difference_as_percent_of_the_mean_size": 16.7, "mean_absolute_difference_in_changes_between_members_as_percent_of_their_mean_size": 14.9}, "ωB97M-V on a cluster against r²SCAN+rVV10": {"on_each_member's_sign": {"agree": 3, "disagree": 0}, "on_each_pair's_order": {"agree": 2, "disagree": 0, "too_close_to_tell": 1}, "mean_difference": 0.03, "mean_absolute_difference_as_percent_of_the_mean_size": 3.7, "mean_absolute_difference_in_changes_between_members_as_percent_of_their_mean_size": 4.3}}}]}